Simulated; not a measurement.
{"formula": "MnF2", "space_group": "P4_2/mnm", "property": "sound speeds, the Debye temperature, and rough estimates of the thermal conductivity", "method": {"name": "Christoffel's equation for sound, starting from the crystal as relaxed in r²SCAN", "program": "VASP 6.6.1", "run_in": "r²SCAN", "by_quantity": ["Debye temperature, longitudinal speed of sound, transverse speed of sound: r²SCAN, from the elastic constants"], "in_general": "The elastic constants, from strained cells in the ground state's own method, give the speeds and the Debye temperature. Cahill's model gives the conductivity of a glass, and Slack's formula a rough one for the crystal, with no scattering calculated and the anharmonicity guessed from Poisson's ratio. In our test on 51 measured crystals, with r²SCAN's elastic constants, Slack's was typically off by a factor of 2.6, either way. The ground state's own program gives the stresses. Our own scripts fit the elastic constants to them, and apply the published formulas."}, "values": {"longitudinal_sound_speed_of_a_polycrystal_in_km/s": 5.82, "shear_sound_speed_of_a_polycrystal_in_km/s": 2.67, "Debye_mean_of_the_sound_speeds_in_km/s": 2.91, "highest_sound_speed_in_any_direction_in_km/s": 6.57, "lowest_sound_speed_in_any_direction_in_km/s": 1.48, "acoustic_impedance_of_a_polycrystal_in_MRayl": 23.0, "Debye_temperature_from_the_elastic_constants_in_K": 368, "least_lattice_thermal_conductivity_at_300_K_by_Cahill's_model_in_W/(m_K)": 0.97, "lattice_thermal_conductivity_at_300_K_by_Slack's_formula_in_W/(m_K)": 2.1}, "structure": {"cell": {"a": 4.869, "c": 3.296}, "sites": [["Mn", "2a", 0, 0, 0], ["F", "4f", 0.3041, 0.3041, 0]], "relaxed_in": "r²SCAN", "starting_structure": "a measured one from the Crystallography Open Database"}, "notes_on_the_results": {"notes": ["Sound, from the elastic constants by VASP's r²SCAN: in a polycrystal 5.82 km/s lengthwise and 2.67 in shear, from a bulk modulus of 96.2 GPa, a shear modulus of 28.2 GPa and a density of 3.95 g/cm³. Its acoustic impedance is 23.0 MRayl.", "The three waves' speeds in km/s are 5.20, 4.28 and 2.66 along a; 6.53, 2.66 and 2.66 along c. Over all directions they range from 1.48 to 6.57.", "Debye temperature: 368 K, from a mean speed of 2.91 km/s, which is over the single crystal's directions and weights the slowest waves most.", "Cahill's model gives 0.97 W/(m K) at 300 K for the conductivity that its lattice would have as a glass, which is roughly the least that it could have.", "Slack's formula gives 2.1 W/(m K) at 300 K, for 6 atoms in the primitive cell and a Grüneisen parameter of 2.28, which is only guessed from Poisson's ratio, 0.37. No scattering of phonons was calculated."]}, "run_times": {"this_calculation": ["The learned potential PET-OMat, finite-difference Hessian to precondition DFT's relaxation, 5 runs (6 atoms): 9 s each on 4 vCPUs (AMD EPYC), summing to 45 s.", "VASP, r²SCAN relaxation in a fixed cell for the elastic constants, 5 runs (6 atoms, 216 k-points, spin-polarised): from 2.6 min (2 steps) to 6.7 min (3 steps) on 16 vCPUs, summing to 23 min.", "Together these used 6.1 vCPU-hours."]}}